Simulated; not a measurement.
{"formula": "C12H20CoN2O12", "space_group": "P-1", "property": "relaxed structure and formation energy", "method": {"name": "r²SCAN+U+rVV10 (U = 2.3 eV on Co)", "program": "dft", "known_error": "On molecular and organic crystals with hydrogen in our tests, none with a Hubbard U, it put 14 formation energies 0.1 eV per atom below their measured enthalpies, and made volumes 5% too small, on average. Its competing phases and elements may have used any of our builds. Put on one zero, their energies agreed within 0.13 meV per atom in nine of ten, but about one magnetic run in fifty ended in another state."}, "notes": ["DFT took every step of the relaxation. No distortion of lower symmetry was looked for, except any that an order of spins or orbitals brings, so the crystal may be unstable against one.", "The hull is built from a list of measured and predicted phases of these elements, in the same method. Most of those were relaxed by a learned potential and then loosely by DFT, which in a few left the potential's cell as it was.", "The energies of the metals with a U, and of O₂, F₂ and Cl₂, each have a shift that is fitted to measured formation enthalpies.", "The formation energy leaves out zero-point energy, which matters with so much hydrogen.", "An organic compound can lie far above the hull and still keep, since its bonds change only over high barriers.", "The groups are judged by their atoms' distances, and leave out bonds to metals.", "A label such as H1 counts that element's sites, in the structure's order.", "The formation energy is relative to N₂ molecules, H₂ molecules, Co's fitted energy, graphite and O₂'s fitted energy.", "Our list of phases has no other structure of this formula, so none was compared.", "Its gap is called direct or indirect in the zone of the magnetic cell, which is twice as large as the crystal's primitive cell and folds its bands.", "In our tests on oxides, the gap in r²SCAN with a U missed measured ones by 0.5 eV on average, and was about as often too wide as too narrow.", "r²SCAN+U+rVV10 can choose the wrong magnetic order, or give one to a crystal that really has none.", "With a U, an order of the d orbitals can distort a crystal far more than it really does."], "caution": "Some of these results are doubtful; see the notes after them.", "structure": {"cell": {"a": 7.256, "b": 7.52, "c": 7.802, "alpha": 100.21, "beta": 102.99, "gamma": 94.92}, "sites": [["N", "2i", 0.381, 0.2946, 0.7703], ["H", "2i", 0.0428, 0.926, 0.3321], ["H", "2i", 0.0678, 0.3737, 0.1105], ["H", "2i", 0.0821, 0.6786, 0.0816], ["H", "2i", 0.084, 0.9135, 0.6579], ["H", "2i", 0.2199, 0.696, 0.7679], ["H", "2i", 0.2952, 0.2911, 0.3318], ["H", "2i", 0.3292, 0.4871, 0.972], ["H", "2i", 0.3516, 0.1173, 0.0292], ["H", "2i", 0.3738, 0.9544, 0.1281], ["H", "2i", 0.4083, 0.1029, 0.5572], ["Co", "1a", 0, 0, 0], ["C", "2i", 0.1936, 0.6382, 0.4036], ["C", "2i", 0.2511, 0.5139, 0.531], ["C", "2i", 0.2596, 0.5667, 0.713], ["C", "2i", 0.3014, 0.343, 0.4717], ["C", "2i", 0.3205, 0.4545, 0.8298], ["C", "2i", 0.3656, 0.2359, 0.5924], ["O", "2i", 0.0168, 0.727, 0.9766], ["O", "2i", 0.0352, 0.9997, 0.7404], ["O", "2i", 0.1587, 0.7941, 0.4664], ["O", "2i", 0.1873, 0.5787, 0.2399], ["O", "2i", 0.2981, 0.0549, 0.1119], ["O", "2i", 0.4582, 0.1998, 0.8849]], "relaxed_in": "r²SCAN+U+rVV10 (U = 2.3 eV on Co)", "before_relaxation": {"source": "a measured one from the Crystallography Open Database", "space_group": "C2/m", "cell": {"a": 11.425, "b": 9.78, "c": 7.726, "beta": 90.97}, "sites": [["N", "4i", 0.274, 0, 0.6112], ["H", "4i", 0.0455, 0, 0.6813], ["H", "4i", 0.077, 0, 0.3359], ["H", "8j", 0.023, 0.2984, 0.2708], ["H", "8j", 0.133, 0.2173, 0.9352], ["H", "8j", 0.1927, 0.1311, 0.0465], ["H", "8j", 0.2116, 0.3018, 0.3767], ["Co", "2a", 0, 0, 0], ["C", "4i", 0.3776, 0, 0.1903], ["C", "4i", 0.4983, 0, 0.7403], ["C", "8j", 0.0598, 0.3817, 0.2921], ["C", "8j", 0.1725, 0.3838, 0.3562], ["O", "4i", 0.019, 0, 0.2654], ["O", "4i", 0.1669, 0, 0.5443], ["O", "8j", 0.13, 0.1422, 0.9881], ["O", "8j", 0.17, 0.3874, 0.8336]]}}, "values": {"formation_energy_eV_per_atom": -0.622, "energy_above_hull_meV_per_atom": 198, "band_gap_eV": 2.49, "gap_is_direct": true, "least_direct_gap_eV": 2.49, "density_g_per_cm3": 1.82, "volume_Å3_per_atom": 8.61, "magnetic_order": "antiferromagnetic", "kind_of_order_is_decided_in_this_method": false, "net_moment_μB_per_formula_unit": 0.0, "covalent_groups_of_non_metals_per_formula_unit": {"C6H4NO3": 2, "H2O": 6}, "dimensions_of_bonding": 0, "is_polar": false, "nearest_neighbours_Å": {"H–O": 0.98, "H–C": 1.08, "C–O": 1.26, "N–O": 1.3, "C–C": 1.37, "Co–O": 2.05}, "neighbours": {"N": "1 O at 1.30 Å and 2 C at 1.36 Å", "H1, H2, H3 and H8": "1 O at 0.98 to 0.99 Å, facing 1 O at 1.64 to 1.72 Å (O–H···O 168 to 174°)", "H4 and H9": "1 O at 0.98 Å, facing 1 O at 1.76 to 1.82 Å (O–H···O 164 to 165°)", "H5, H6, H7 and H10": "1 C at 1.08 Å", "Co": "6 O (2 at 2.05, 2 at 2.10 and 2 at 2.12 Å) [CoO₆ octahedron]", "C1": "2 O at 1.26 and 1.27 Å (125° apart) and 1 C at 1.50 Å", "C2": "3 C (2 at 1.39 and 1 at 1.50 Å)", "C3 and C4": "1 H at 1.08 Å and 2 C at 1.37 to 1.39 Å (C–C–C 120°)", "C5 and C6": "1 H at 1.08 Å, 1 N at 1.36 Å and 1 C at 1.37 to 1.38 Å (N–C–C 120 to 121°)", "O1, O2 and O5": "2 H at 0.98 to 0.99 Å (105 to 108° apart) and 1 Co at 2.05 to 2.12 Å", "O3 and O4": "1 C at 1.26 to 1.27 Å", "O6": "1 N at 1.30 Å"}, "lowest_mixture_of_other_formulas": [{"formula": "(NH4)2CO3·H2O", "space_group": "Pnma", "share_of_atoms": 0.362, "formation_energy_eV_per_atom": -0.868, "structure_is_from": "OQMD"}, {"formula": "H2O", "space_group": "R-3", "share_of_atoms": 0.319, "formation_energy_eV_per_atom": -1.085, "structure_is_from": "the Materials Project"}, {"formula": "C", "share_of_atoms": 0.213}, {"formula": "CoCO3", "space_group": "R-3c", "share_of_atoms": 0.106, "formation_energy_eV_per_atom": -1.506, "structure_is_from": "the Materials Project"}], "energy_above_that_mixture_meV_per_atom": 198}, "measured": ["The calculation began from the structure of COD 2203808 (Acta Crystallographica E, 2004, doi:10.1107/S1600536804011249)."], "notes_on_the_results": {"notes": ["Its volume ends 6% smaller than in the measured structure from which it began. The calculation leaves out thermal and zero-point expansion.", "The crystal's relaxation began in space group C2/m with 47 atoms in the primitive cell, and didn't keep that symmetry.", "The strongest bonds, judged by their lengths, form separate CoO₆H₁₂ and C₆H₄O₃N groups, and the shortest contact between those is H–O at 1.64 Å. Between atoms other than H it is O–O at 2.63 Å.", "The magnetic order is undecided, since the orders that were compared may have ended in different structures or states.", "Occupations of the d shells' natural orbitals, out of 1 for each spin, with U = 2.3 eV on Co: Co, majority 1.00 × 4, 0.99 and minority 1.00, 0.99, 0.10, 0.09, 0.03.", "The electrons with a U may settle in several states, and this is the lowest that a search found in this cell. The orbitals with a U have less symmetry than the starting structure, and the atoms were free to follow."]}, "run_times": {"relaxation_and_ground_state": ["The learned potential PET-OMat, first guess at the structure, which DFT may not use (47 atoms): 13 s on 4 vCPUs (Intel Xeon).", "r²SCAN+U+rVV10 single point, 61 runs: from 4 s (47 atoms, 18 k-points, light settings) to 39 s (94 atoms, 30 k-points, spin-polarised, light settings) on 16 vCPUs, summing to 16 min.", "r²SCAN+U+rVV10 search for the lowest filling of the orbitals, 7 runs (spin-polarised, light settings): from 26 s (47 atoms, 8 k-points) to 9.2 min (94 atoms, 4 k-points) on 16 vCPUs, summing to 22 min.", "r²SCAN+U+rVV10 relaxation, 18 runs (spin-polarised): from 22 s (47 atoms, 36 k-points, 2 steps) to 6.7 min (94 atoms, 48 k-points, 22 steps) on 16 vCPUs, summing to 30 min.", "r²SCAN+U+rVV10 single point with band energies, 2 runs (94 atoms, 48 k-points, spin-polarised): 63 s (bands at 22 k-points) and 2.3 min (bands at 69 k-points) on 16 vCPUs.", "Together these used 19 vCPU-hours."]}}